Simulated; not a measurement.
{"formula": "La4CoC", "space_group": "P2/m", "property": "electric field gradients and quadrupole couplings", "method": {"name": "r²SCAN+rVV10", "program": "dft", "known_error": "In our tests on 74 crystals, none a known magnet or with a U, 83 quadrupole couplings lay typically 10% from the measured ones, but small ones can be far off, and in four salts with nearly degenerate d orbitals Fe's Mössbauer splittings were mostly 1.6 to 3 times too large."}, "notes": ["The gradients are for atoms at rest. Vzz is the tensor's principal value of largest size. A coupling is the size of eQVzz/h, for the isotope's tabulated quadrupole moment Q (Stone, IAEA, INDC(NDS)-0833, 2021). A site's number counts its element's sites in the structure's order.", "The remaining notes are on the crystal's structure and ground state.", "r²SCAN puts the magnetic metals Cr, Fe and Co too low in energy beside many of their compounds, so one that has been made can seem unstable, most of all where that element is among its competing phases."], "caution": "Some of these results are doubtful; see the notes after them.", "values": {"sites": {"La1": {"Vzz_1e21_V_per_m2": 21.8, "asymmetry": 0.42, "isotope": "139La", "quadrupole_coupling_size_MHz": 109, "highest_NQR_line_MHz": 22.9}, "La2": {"Vzz_1e21_V_per_m2": 7.52, "asymmetry": 0.65, "isotope": "139La", "quadrupole_coupling_size_MHz": 37.5, "highest_NQR_line_MHz": 7.67}, "Co": {"Vzz_1e21_V_per_m2": 10.6, "asymmetry": 0.21, "Vzz_axis": "towards a neighbouring La", "isotope": "59Co", "quadrupole_coupling_size_MHz": 107, "highest_NQR_line_MHz": 22.9}, "C": {"Vzz_1e21_V_per_m2": -1.33, "asymmetry": 0.05}}}, "structure": {"cell": {"a": 6.809, "b": 3.87, "c": 6.692, "beta": 99.95}, "sites": [["La", "2m", 0.2103, 0, 0.352], ["La", "2n", 0.2318, 0.5, 0.8294], ["Co", "1a", 0, 0, 0], ["C", "1f", 0, 0.5, 0.5]], "relaxed_in": "r²SCAN+rVV10", "starting_structure": "a calculated one from the Alexandria database"}, "ground_state": {"method": "r²SCAN+rVV10", "program": "dft", "energy_above_hull_meV_per_atom": 89, "magnetic_order": "ferromagnetic", "kind_of_order_is_decided_in_this_method": false}, "notes_on_the_results": {"notes": ["The run for the nuclei lost most of the crystal's weak moments, so its values aren't those of the magnetic state.", "By Löwdin's projections, Co's d orbitals hold 7.98 electrons, and dxy + dx²−y² − (dxz + dyz)/2 − dz² is +0.08, with z along the axis of Vzz. These counts move charge from anions to cations, so they compare only between sites with like neighbours, and to about 0.03 electron. A positive imbalance makes Vzz more positive, but uneven p orbitals, which aren't counted, often outweigh it.", "At La1, La2 and C, a coarser mesh of k-points may change the gradient by up to a quarter, or by 0.04 × 10²¹ V/m² where it is small.", "The remaining notes are on the crystal's structure and ground state.", "The crystal's strongest bonds, judged by their lengths, formed layers before its relaxation, and now form a three-dimensional network.", "The magnetic order is undecided, since a rougher run with opposed spins, which are slight within the atomic spheres, ended near or below parallel spins and wasn't followed up. DFT often gives a metal weak moments that the real one lacks, so this one's may not be real."]}, "run_times": {"this_property": ["r²SCAN+rVV10 single point with electric field gradients, 2 runs (6 atoms, spin-polarised): 6.0 min (1,056 k-points) and 6.9 min (2,304 k-points) on 16 vCPUs (Intel Xeon).", "r²SCAN+rVV10 single point, 2 runs (6 atoms, 504 k-points, spin-polarised): 2.6 to 3.2 min each on 16 vCPUs (Intel Xeon).", "Together these used 5.0 vCPU-hours."]}}